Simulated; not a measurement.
{"formula": "V4GaAl", "space_group": "P4/mmm", "property": "phonon-limited electrical resistivity", "method": {"name": "An attempt at harmonic phonons and their coupling to each spin's electrons by linear response in PBEsol, without spin–orbit coupling", "program": "dft", "known_error": "It leaves out magnons and disorder of the spins, and in our tests it gave 0.24 to 0.79 times the measured resistivities of seven magnets that are ordered at 300 K, and Fe's current a polarisation of 21%, against 77% measured in a film (arXiv:2412.20531)."}, "notes": ["It's in PBEsol since we don't run r²SCAN's linear response on magnets."], "caution": "The crystal's structure or ground state is in some doubt; see the notes after the results.", "structure": {"cell": {"a": 3.138, "c": 8.552}, "sites": [["V", "2g", 0, 0, 0.319], ["V", "2h", 0.5, 0.5, 0.175], ["Ga", "1a", 0, 0, 0], ["Al", "1d", 0.5, 0.5, 0.5]], "relaxed_in": "r²SCAN", "starting_structure": "a calculated one from the Open Quantum Materials Database"}, "values": {"resistivity_300K_microohm_cm": null}, "ground_state": {"method": "r²SCAN", "program": "dft", "energy_above_hull_meV_per_atom": 51, "magnetic_order": "antiferromagnetic"}, "notes_on_the_results": {"notes": ["No value is given. PBEsol loses its moments, so the response would be of another state than the ground state's. Either state may be the real one.", "The remaining notes are on the crystal's structure and ground state.", "DFT often gives a metal weak moments that the real one lacks, so this one's may not be real."]}, "run_times": {"this_property": ["PBEsol single point, 3 runs (6 atoms): from 12 s (968 k-points) to 28 s (968 k-points, spin-polarised) on 4 vCPUs (Intel Xeon), summing to 55 s.", "PBEsol relaxation (6 atoms, 432 k-points, 7 steps): 16 s on 4 vCPUs (Intel Xeon).", "Together these used 4.7 vCPU-minutes."]}}